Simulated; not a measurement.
{"series": "Exchange of hydroxide, oxide or water for L, with a charge of 0, to give Hf(IV) with 1 × L, at a net charge of 0", "what_changes": "the ligand L", "about": "These values are gathered from the members' own records, and the series may have further members that aren't given here. A pair of members is compared in the methods that have both. The methods disagree on it if two put it in opposite orders, each by more than any stated margin, and it's otherwise too close to tell if one is within that margin. Signs are counted likewise. A percentage is null where the mean size is within the margin. Agreement between methods doesn't show that they're right.", "quantities": [{"quantity": "log₁₀ K of exchange, with 12 outer waters", "methods_and_checks": ["Single points in def2-TZVPD and SMD water, with any CCSD(T) in a local approximation (DLPNO) and near its basis limit, on B3LYP-D4's structures and vibrations of the lowest forms that a learned potential proposed, at 25 °C. Any CCSD(T) has ωB97M-V's outer waters. All methods share their arrangements, which scatter by about 6 kJ/mol a solute, so small differences between members may be chance. We found too few measured constants of this sort to check it. As a rough guide, this is the check of our binding constants. Against 553 binding constants that were measured, or follow from measured constants, ωB97M-V's values with 12 outer waters were 2.5 powers of ten off on average (50% of their mean size), with a mean error of +1.8."], "members": [{"member": "1-hydroxyethane-1,1-diphosphonate, as C₂H₈O₇P₂", "note": "[Hf(OH)₄(H₂O)₂] + C₂H₈O₇P₂ ⇌ [Hf(C₂H₅O₇P₂)(OH)(H₂O)₃] + 2 H₂O.", "ωB97M-V": 16.9, "PBE0-D3(BJ)": 14.6, "r²SCAN-D4": 13.5}, {"member": "8-hydroxyquinolinate, as C₉H₇NO", "note": "[Hf(OH)₄(H₂O)₂] + C₉H₇NO ⇌ [Hf(C₉H₆NO)(OH)₃(H₂O)] + 2 H₂O.", "ωB97M-V": 8.7, "PBE0-D3(BJ)": 9.5, "r²SCAN-D4": 8.2}, {"member": "L-alaninate, as C₃H₇NO₂", "note": "[Hf(OH)₄(H₂O)₂] + C₃H₇NO₂ ⇌ [Hf(C₃H₆NO₂)(OH)₃(H₂O)] + 2 H₂O.", "ωB97M-V": 1.4, "PBE0-D3(BJ)": 2.8, "r²SCAN-D4": 0.2, "CCSD(T)": 1.9}, {"member": "L-aspartate, as C₄H₇NO₄", "note": "[Hf(OH)₄(H₂O)₂] + C₄H₇NO₄ ⇌ [Hf(C₄H₆NO₄)(OH)₃(H₂O)₂] + H₂O.", "ωB97M-V": 8.2, "PBE0-D3(BJ)": 8.7, "r²SCAN-D4": 8.0}, {"member": "L-glutamate, as C₅H₉NO₄", "note": "[Hf(OH)₄(H₂O)₂] + C₅H₉NO₄ ⇌ [Hf(C₅H₇NO₄)(OH)₂(H₂O)₂] + 2 H₂O.", "ωB97M-V": 7.3, "PBE0-D3(BJ)": 7.1, "r²SCAN-D4": 5.2}, {"member": "L-histidinate, as C₆H₉N₃O₂", "note": "[Hf(OH)₄(H₂O)₂] + C₆H₉N₃O₂ ⇌ [Hf(C₆H₈N₃O₂)(OH)₃(H₂O)] + 2 H₂O.", "ωB97M-V": 3.2, "PBE0-D3(BJ)": 2.6, "r²SCAN-D4": 1.9}, {"member": "L-lactate, as C₃H₆O₃", "note": "[Hf(OH)₄(H₂O)₂] + C₃H₆O₃ ⇌ [Hf(C₃H₄O₃)(OH)₂(H₂O)₃] + H₂O.", "ωB97M-V": 9.7, "PBE0-D3(BJ)": 8.3, "r²SCAN-D4": 8.9, "CCSD(T)": 9.5}, {"member": "L-malate, as C₄H₆O₅", "note": "[Hf(OH)₄(H₂O)₂] + C₄H₆O₅ ⇌ [Hf(C₄H₃O₅)(OH)(H₂O)₃] + 2 H₂O.", "ωB97M-V": 11.9, "PBE0-D3(BJ)": 11.9, "r²SCAN-D4": 11.0, "CCSD(T)": 12.4}, {"member": "L-prolinate, as C₅H₉NO₂", "note": "[Hf(OH)₄(H₂O)₂] + C₅H₉NO₂ ⇌ [Hf(C₅H₉NO₂)(OH)₄(H₂O)] + H₂O.", "ωB97M-V": 2.0, "PBE0-D3(BJ)": 2.3, "r²SCAN-D4": 1.4}, {"member": "L-serinate, as C₃H₇NO₃", "note": "[Hf(OH)₄(H₂O)₂] + C₃H₇NO₃ ⇌ [Hf(C₃H₆NO₃)(OH)₃(H₂O)] + 2 H₂O.", "ωB97M-V": 4.9, "PBE0-D3(BJ)": 5.7, "r²SCAN-D4": 4.5, "CCSD(T)": 5.1}, {"member": "L-tartrate, as C₄H₆O₆", "note": "[Hf(OH)₄(H₂O)₂] + C₄H₆O₆ ⇌ [Hf(C₄H₃O₆)(OH)(H₂O)₄] + H₂O.", "ωB97M-V": 10.5, "PBE0-D3(BJ)": 7.6, "r²SCAN-D4": 8.8}, {"member": "acetate, as C₂H₄O₂", "note": "[Hf(OH)₄(H₂O)₂] + C₂H₄O₂ ⇌ [Hf(C₂H₃O₂)(OH)₃(H₂O)₃].", "ωB97M-V": 4.9, "PBE0-D3(BJ)": 2.6, "r²SCAN-D4": 4.6}, {"member": "acetohydroxamate, as C₂H₅NO₂", "note": "[Hf(OH)₄(H₂O)₂] + C₂H₅NO₂ ⇌ [Hf(C₂H₄NO₂)(OH)₃(H₂O)₂] + H₂O.", "ωB97M-V": 7.9, "PBE0-D3(BJ)": 7.4, "r²SCAN-D4": 8.8, "CCSD(T)": 8.1}, {"member": "acetylacetonate, as C₅H₈O₂", "note": "[Hf(OH)₄(H₂O)₂] + C₅H₈O₂ ⇌ [Hf(C₅H₇O₂)(OH)₃(H₂O)] + 2 H₂O.", "ωB97M-V": 7.2, "PBE0-D3(BJ)": 9.8, "r²SCAN-D4": 10.1, "CCSD(T)": 6.4}, {"member": "ammonia, as NH₃", "note": "[Hf(OH)₄(H₂O)₂] + NH₃ ⇌ [Hf(NH₃)(OH)₄(H₂O)] + H₂O.", "ωB97M-V": 2.1, "PBE0-D3(BJ)": 2.1, "r²SCAN-D4": 1.2, "CCSD(T)": 2.1}, {"member": "benzoate, as C₇H₆O₂", "note": "[Hf(OH)₄(H₂O)₂] + C₇H₆O₂ ⇌ [Hf(C₇H₅O₂)(OH)₃(H₂O)₂] + H₂O.", "ωB97M-V": 7.1, "PBE0-D3(BJ)": 5.4, "r²SCAN-D4": 6.6}, {"member": "bicinate, as C₆H₁₃NO₄", "note": "[Hf(OH)₄(H₂O)₂] + C₆H₁₃NO₄ ⇌ [Hf(C₆H₁₀NO₄)(OH)(H₂O)₂] + 3 H₂O.", "ωB97M-V": 7.9, "PBE0-D3(BJ)": 8.4, "r²SCAN-D4": 7.3}, {"member": "catecholate, as C₆H₆O₂", "note": "[Hf(OH)₄(H₂O)₂] + C₆H₆O₂ ⇌ [Hf(C₆H₄O₂)(OH)₂(H₂O)₂] + 2 H₂O.", "ωB97M-V": 6.0, "PBE0-D3(BJ)": 7.7, "r²SCAN-D4": 6.4, "CCSD(T)": 7.1}, {"member": "citrate, as C₆H₈O₇", "note": "[Hf(OH)₄(H₂O)₂] + C₆H₈O₇ ⇌ [Hf(C₆H₅O₇)(OH)(H₂O)₃] + 2 H₂O.", "ωB97M-V": 14.9, "PBE0-D3(BJ)": 15.5, "r²SCAN-D4": 14.2}, {"member": "dipicolinate, as C₇H₅NO₄", "note": "[Hf(OH)₄(H₂O)₂] + C₇H₅NO₄ ⇌ [Hf(C₇H₃NO₄)(OH)₂(H₂O)₂] + 2 H₂O.", "ωB97M-V": 20.8, "PBE0-D3(BJ)": 20.2, "r²SCAN-D4": 19.9}, {"member": "ethylene glycol, as C₂H₆O₂", "note": "[Hf(OH)₄(H₂O)₂] + C₂H₆O₂ ⇌ [Hf(C₂H₅O₂)(OH)₃(H₂O)] + 2 H₂O.", "ωB97M-V": 2.0, "PBE0-D3(BJ)": 2.8, "r²SCAN-D4": 2.2, "CCSD(T)": 2.6}, {"member": "ethylenediaminetetraacetate, as C₁₀H₁₆N₂O₈", "note": "[Hf(OH)₄(H₂O)₂] + C₁₀H₁₆N₂O₈ ⇌ [Hf(C₁₀H₁₂N₂O₈)(H₂O)₂] + 4 H₂O.", "ωB97M-V": 30.8, "PBE0-D3(BJ)": 30.7, "r²SCAN-D4": 27.3}, {"member": "fluoride, as HF", "note": "[Hf(OH)₄(H₂O)₂] + HF ⇌ [HfF(OH)₃(H₂O)₃].", "ωB97M-V": 8.0, "PBE0-D3(BJ)": 5.4, "r²SCAN-D4": 7.3}, {"member": "formate, as CH₂O₂", "note": "[Hf(OH)₄(H₂O)₂] + CH₂O₂ ⇌ [Hf(CHO₂)(OH)₃(H₂O)₂] + H₂O.", "ωB97M-V": 5.3, "PBE0-D3(BJ)": 5.7, "r²SCAN-D4": 4.9, "CCSD(T)": 4.9}, {"member": "glycinate, as C₂H₅NO₂", "note": "[Hf(OH)₄(H₂O)₂] + C₂H₅NO₂ ⇌ [Hf(C₂H₅NO₂)(OH)₄(H₂O)] + H₂O.", "ωB97M-V": 1.8, "PBE0-D3(BJ)": 1.5, "r²SCAN-D4": 1.2, "CCSD(T)": 1.5}, {"member": "glycolate, as C₂H₄O₃", "note": "[Hf(OH)₄(H₂O)₂] + C₂H₄O₃ ⇌ [Hf(C₂H₂O₃)(OH)₂(H₂O)₃] + H₂O.", "ωB97M-V": 8.6, "PBE0-D3(BJ)": 6.9, "r²SCAN-D4": 7.4, "CCSD(T)": 8.4}, {"member": "hexafluoroacetylacetonate, as C₅H₂F₆O₂", "note": "[Hf(OH)₄(H₂O)₂] + C₅H₂F₆O₂ ⇌ [Hf(C₅HF₆O₂)(OH)₃(H₂O)] + 2 H₂O.", "ωB97M-V": 9.8, "PBE0-D3(BJ)": 11.7, "r²SCAN-D4": 10.5}, {"member": "hydroxylamine, as NH₂OH", "note": "[Hf(OH)₄(H₂O)₂] + NH₂OH ⇌ [Hf(NH₂O)(OH)₃(H₂O)₂] + H₂O.", "ωB97M-V": 5.6, "PBE0-D3(BJ)": 6.0, "r²SCAN-D4": 6.1, "CCSD(T)": 6.2}, {"member": "iminodiacetate, as C₄H₇NO₄", "note": "[Hf(OH)₄(H₂O)₂] + C₄H₇NO₄ ⇌ [Hf(C₄H₅NO₄)(OH)₂(H₂O)₃] + H₂O.", "ωB97M-V": 11.9, "PBE0-D3(BJ)": 9.0, "r²SCAN-D4": 9.8}, {"member": "maleate, as C₄H₄O₄", "note": "[Hf(OH)₄(H₂O)₂] + C₄H₄O₄ + H₂O ⇌ [Hf(C₄H₂O₄)(OH)₂(H₂O)₅].", "ωB97M-V": 9.8, "PBE0-D3(BJ)": 5.7, "r²SCAN-D4": 8.2}, {"member": "malonate, as C₃H₄O₄", "note": "[Hf(OH)₄(H₂O)₂] + C₃H₄O₄ ⇌ [Hf(C₃H₂O₄)(OH)₂(H₂O)₄].", "ωB97M-V": 9.8, "PBE0-D3(BJ)": 5.7, "r²SCAN-D4": 8.6}, {"member": "maltolate, as C₆H₆O₃", "note": "[Hf(OH)₄(H₂O)₂] + C₆H₆O₃ ⇌ [Hf(C₆H₅O₃)(OH)₃(H₂O)₂] + H₂O.", "ωB97M-V": 8.8, "PBE0-D3(BJ)": 7.8, "r²SCAN-D4": 9.8}, {"member": "nitrilotriacetate, as C₆H₉NO₆", "note": "[Hf(OH)₄(H₂O)₂] + C₆H₉NO₆ ⇌ [Hf(C₆H₆NO₆)(OH)(H₂O)₃] + 2 H₂O. Its record lists a doubt.", "ωB97M-V": 18.6, "PBE0-D3(BJ)": 15.6, "r²SCAN-D4": 14.8}, {"member": "nitrite, as HNO₂", "note": "[Hf(OH)₄(H₂O)₂] + HNO₂ ⇌ [Hf(NO₂)(OH)₃(H₂O)₃].", "ωB97M-V": 2.2, "PBE0-D3(BJ)": 0.1, "r²SCAN-D4": 1.9}, {"member": "oxalate, as C₂H₂O₄", "note": "[Hf(OH)₄(H₂O)₂] + C₂H₂O₄ ⇌ [Hf(C₂O₄)(OH)₂(H₂O)₃] + H₂O.", "ωB97M-V": 15.7, "PBE0-D3(BJ)": 14.7, "r²SCAN-D4": 14.6, "CCSD(T)": 15.6}, {"member": "peroxide, as H₂O₂", "note": "[Hf(OH)₄(H₂O)₂] + H₂O₂ ⇌ [Hf(HO₂)(OH)₃(H₂O)₂] + H₂O.", "ωB97M-V": 4.4, "PBE0-D3(BJ)": 4.5, "r²SCAN-D4": 5.4, "CCSD(T)": 5.1}, {"member": "phenolate, as C₆H₆O", "note": "[Hf(OH)₄(H₂O)₂] + C₆H₆O ⇌ [Hf(C₆H₅O)(OH)₃(H₂O)₂] + H₂O.", "ωB97M-V": 2.2, "PBE0-D3(BJ)": 2.0, "r²SCAN-D4": 1.7, "CCSD(T)": 2.4}, {"member": "phosphate, as H₃PO₄", "note": "[Hf(OH)₄(H₂O)₂] + H₃PO₄ ⇌ [Hf(HPO₄)(OH)₂(H₂O)₃] + H₂O.", "ωB97M-V": 9.5, "PBE0-D3(BJ)": 6.8, "r²SCAN-D4": 7.0, "CCSD(T)": 9.7}, {"member": "phthalate, as C₈H₆O₄", "note": "[Hf(OH)₄(H₂O)₂] + C₈H₆O₄ ⇌ [Hf(C₈H₄O₄)(OH)₂(H₂O)₃] + H₂O.", "ωB97M-V": 6.3, "PBE0-D3(BJ)": 4.8, "r²SCAN-D4": 5.5}, {"member": "picolinate, as C₆H₅NO₂", "note": "[Hf(OH)₄(H₂O)₂] + C₆H₅NO₂ ⇌ [Hf(C₆H₄NO₂)(OH)₃(H₂O)₂] + H₂O.", "ωB97M-V": 5.7, "PBE0-D3(BJ)": 4.3, "r²SCAN-D4": 4.1}, {"member": "salicylate, as C₇H₆O₃", "note": "[Hf(OH)₄(H₂O)₂] + C₇H₆O₃ ⇌ [Hf(C₇H₄O₃)(OH)₂(H₂O)₃] + H₂O.", "ωB97M-V": 6.7, "PBE0-D3(BJ)": 4.7, "r²SCAN-D4": 5.6}, {"member": "silicate, as H₄SiO₄", "note": "[Hf(OH)₄(H₂O)₂] + H₄SiO₄ ⇌ [Hf(H₃SiO₄)(OH)₃(H₂O)₂] + H₂O.", "ωB97M-V": 4.1, "PBE0-D3(BJ)": 4.0, "r²SCAN-D4": 3.4, "CCSD(T)": 4.0}, {"member": "succinate, as C₄H₆O₄", "note": "[Hf(OH)₄(H₂O)₂] + C₄H₆O₄ ⇌ [Hf(C₄H₄O₄)(OH)₂(H₂O)₂] + 2 H₂O.", "ωB97M-V": 5.9, "PBE0-D3(BJ)": 7.0, "r²SCAN-D4": 4.4, "CCSD(T)": 6.2}, {"member": "triethanolamine, as C₆H₁₅NO₃", "note": "[Hf(OH)₄(H₂O)₂] + C₆H₁₅NO₃ ⇌ [Hf(C₆H₁₂NO₃)(OH)(H₂O)₂] + 3 H₂O.", "ωB97M-V": 8.5, "PBE0-D3(BJ)": 7.8, "r²SCAN-D4": 7.7}, {"member": "urea, as CH₄N₂O", "note": "[Hf(OH)₄(H₂O)₂] + CH₄N₂O ⇌ [Hf(CH₄N₂O)(OH)₄(H₂O)] + H₂O.", "ωB97M-V": 1.2, "PBE0-D3(BJ)": 0.9, "r²SCAN-D4": 0.6, "CCSD(T)": 0.8}, {"member": "β-alaninate, as C₃H₇NO₂", "note": "[Hf(OH)₄(H₂O)₂] + C₃H₇NO₂ ⇌ [Hf(C₃H₆NO₂)(OH)₃(H₂O)] + 2 H₂O.", "ωB97M-V": 1.8, "PBE0-D3(BJ)": 2.1, "r²SCAN-D4": 0.0, "CCSD(T)": 2.2}], "agreement": {"margin": 0.5, "all methods": {"on_each_member's_sign": {"agree": 43, "disagree": 0, "too_close_to_tell": 3}, "on_each_pair's_order": {"agree": 796, "disagree": 102, "too_close_to_tell": 137}}, "PBE0-D3(BJ) against ωB97M-V": {"on_each_member's_sign": {"agree": 45, "disagree": 0, "too_close_to_tell": 1}, "on_each_pair's_order": {"agree": 822, "disagree": 76, "too_close_to_tell": 137}, "mean_difference": -0.654, "mean_absolute_difference_as_percent_of_the_mean_size": 15.9, "mean_absolute_difference_in_changes_between_members_as_percent_of_their_mean_size": 29.9}, "r²SCAN-D4 against ωB97M-V": {"on_each_member's_sign": {"agree": 44, "disagree": 0, "too_close_to_tell": 2}, "on_each_pair's_order": {"agree": 884, "disagree": 36, "too_close_to_tell": 115}, "mean_difference": -0.822, "mean_absolute_difference_as_percent_of_the_mean_size": 14.4, "mean_absolute_difference_in_changes_between_members_as_percent_of_their_mean_size": 21.7}, "CCSD(T) against ωB97M-V": {"on_each_member's_sign": {"agree": 21, "disagree": 0}, "on_each_pair's_order": {"agree": 182, "disagree": 1, "too_close_to_tell": 27}, "mean_difference": 0.143, "mean_absolute_difference_as_percent_of_the_mean_size": 6.7, "mean_absolute_difference_in_changes_between_members_as_percent_of_their_mean_size": 12.0}}}, {"quantity": "log₁₀ K of exchange, with no outer waters", "methods_and_checks": ["Single points in def2-TZVPD and SMD water, with any CCSD(T) in a local approximation (DLPNO) and near its basis limit, on B3LYP-D4's structures and vibrations of the lowest forms that a learned potential proposed, at 25 °C. Each species' form was chosen by ωB97M-V, allowing for outer waters, and so needn't be its lowest without them, or in another method. We found too few measured constants of this sort to check it. As a rough guide, this is the check of our binding constants. Against 553 binding constants that were measured, or follow from measured constants, ωB97M-V's values with no outer waters were 9.3 powers of ten off on average (185% of their mean size), with a mean error of +9.3."], "members": [{"member": "1-hydroxyethane-1,1-diphosphonate, as C₂H₈O₇P₂", "note": "[Hf(OH)₄(H₂O)₂] + C₂H₈O₇P₂ ⇌ [Hf(C₂H₅O₇P₂)(OH)(H₂O)₃] + 2 H₂O.", "ωB97M-V": 19.4, "PBE0-D3(BJ)": 18.2, "r²SCAN-D4": 17.8, "LC-ωPBE-D3(BJ)": 20.4}, {"member": "8-hydroxyquinolinate, as C₉H₇NO", "note": "[Hf(OH)₄(H₂O)₂] + C₉H₇NO ⇌ [Hf(C₉H₆NO)(OH)₃(H₂O)] + 2 H₂O.", "ωB97M-V": 7.3, "PBE0-D3(BJ)": 7.9, "r²SCAN-D4": 7.1, "LC-ωPBE-D3(BJ)": 8.3}, {"member": "L-alaninate, as C₃H₇NO₂", "note": "[Hf(OH)₄(H₂O)₂] + C₃H₇NO₂ ⇌ [Hf(C₃H₆NO₂)(OH)₃(H₂O)] + 2 H₂O.", "ωB97M-V": 7.0, "PBE0-D3(BJ)": 7.2, "r²SCAN-D4": 5.5, "LC-ωPBE-D3(BJ)": 7.8, "CCSD(T)": 7.5}, {"member": "L-aspartate, as C₄H₇NO₄", "note": "[Hf(OH)₄(H₂O)₂] + C₄H₇NO₄ ⇌ [Hf(C₄H₆NO₄)(OH)₃(H₂O)₂] + H₂O.", "ωB97M-V": 8.6, "PBE0-D3(BJ)": 7.9, "r²SCAN-D4": 7.9, "LC-ωPBE-D3(BJ)": 8.0}, {"member": "L-glutamate, as C₅H₉NO₄", "note": "[Hf(OH)₄(H₂O)₂] + C₅H₉NO₄ ⇌ [Hf(C₅H₇NO₄)(OH)₂(H₂O)₂] + 2 H₂O.", "ωB97M-V": 9.5, "PBE0-D3(BJ)": 8.1, "r²SCAN-D4": 7.7, "LC-ωPBE-D3(BJ)": 9.5}, {"member": "L-histidinate, as C₆H₉N₃O₂", "note": "[Hf(OH)₄(H₂O)₂] + C₆H₉N₃O₂ ⇌ [Hf(C₆H₈N₃O₂)(OH)₃(H₂O)] + 2 H₂O.", "ωB97M-V": 7.7, "PBE0-D3(BJ)": 6.7, "r²SCAN-D4": 5.7, "LC-ωPBE-D3(BJ)": 8.3}, {"member": "L-lactate, as C₃H₆O₃", "note": "[Hf(OH)₄(H₂O)₂] + C₃H₆O₃ ⇌ [Hf(C₃H₄O₃)(OH)₂(H₂O)₃] + H₂O.", "ωB97M-V": 5.4, "PBE0-D3(BJ)": 4.4, "r²SCAN-D4": 4.9, "LC-ωPBE-D3(BJ)": 4.9, "CCSD(T)": 5.2}, {"member": "L-malate, as C₄H₆O₅", "note": "[Hf(OH)₄(H₂O)₂] + C₄H₆O₅ ⇌ [Hf(C₄H₃O₅)(OH)(H₂O)₃] + 2 H₂O.", "ωB97M-V": 9.5, "PBE0-D3(BJ)": 9.0, "r²SCAN-D4": 8.9, "LC-ωPBE-D3(BJ)": 10.0, "CCSD(T)": 9.9}, {"member": "L-prolinate, as C₅H₉NO₂", "note": "[Hf(OH)₄(H₂O)₂] + C₅H₉NO₂ ⇌ [Hf(C₅H₉NO₂)(OH)₄(H₂O)] + H₂O.", "ωB97M-V": 3.1, "PBE0-D3(BJ)": 3.1, "r²SCAN-D4": 3.1, "LC-ωPBE-D3(BJ)": 3.2}, {"member": "L-serinate, as C₃H₇NO₃", "note": "[Hf(OH)₄(H₂O)₂] + C₃H₇NO₃ ⇌ [Hf(C₃H₆NO₃)(OH)₃(H₂O)] + 2 H₂O.", "ωB97M-V": 3.8, "PBE0-D3(BJ)": 4.2, "r²SCAN-D4": 3.4, "LC-ωPBE-D3(BJ)": 4.4, "CCSD(T)": 4.0}, {"member": "L-tartrate, as C₄H₆O₆", "note": "[Hf(OH)₄(H₂O)₂] + C₄H₆O₆ ⇌ [Hf(C₄H₃O₆)(OH)(H₂O)₃] + 2 H₂O.", "ωB97M-V": 10.8, "PBE0-D3(BJ)": 9.7, "r²SCAN-D4": 10.0, "LC-ωPBE-D3(BJ)": 11.0}, {"member": "acetate, as C₂H₄O₂", "note": "[Hf(OH)₄(H₂O)₂] + C₂H₄O₂ ⇌ [Hf(C₂H₃O₂)(OH)₃(H₂O)₂] + H₂O.", "ωB97M-V": 5.4, "PBE0-D3(BJ)": 6.0, "r²SCAN-D4": 5.8, "LC-ωPBE-D3(BJ)": 5.8, "CCSD(T)": 5.0}, {"member": "acetohydroxamate, as C₂H₅NO₂", "note": "[Hf(OH)₄(H₂O)₂] + C₂H₅NO₂ ⇌ [Hf(C₂H₄NO₂)(OH)₃(H₂O)₂] + H₂O.", "ωB97M-V": 6.1, "PBE0-D3(BJ)": 5.2, "r²SCAN-D4": 6.2, "LC-ωPBE-D3(BJ)": 5.5, "CCSD(T)": 6.4}, {"member": "acetylacetonate, as C₅H₈O₂", "note": "[Hf(OH)₄(H₂O)₂] + C₅H₈O₂ ⇌ [Hf(C₅H₇O₂)(OH)₃(H₂O)] + 2 H₂O.", "ωB97M-V": 7.8, "PBE0-D3(BJ)": 9.7, "r²SCAN-D4": 10.0, "LC-ωPBE-D3(BJ)": 7.1, "CCSD(T)": 7.1}, {"member": "ammonia, as NH₃", "note": "[Hf(OH)₄(H₂O)₂] + NH₃ ⇌ [Hf(NH₃)(OH)₄(H₂O)] + H₂O.", "ωB97M-V": 2.9, "PBE0-D3(BJ)": 3.4, "r²SCAN-D4": 2.7, "LC-ωPBE-D3(BJ)": 3.7, "CCSD(T)": 2.9}, {"member": "benzoate, as C₇H₆O₂", "note": "[Hf(OH)₄(H₂O)₂] + C₇H₆O₂ ⇌ [Hf(C₇H₅O₂)(OH)₃(H₂O)₂] + H₂O.", "ωB97M-V": 4.5, "PBE0-D3(BJ)": 3.5, "r²SCAN-D4": 4.4, "LC-ωPBE-D3(BJ)": 4.1}, {"member": "bicinate, as C₆H₁₃NO₄", "note": "[Hf(OH)₄(H₂O)₂] + C₆H₁₃NO₄ ⇌ [Hf(C₆H₁₀NO₄)(OH)(H₂O)₂] + 3 H₂O.", "ωB97M-V": 8.7, "PBE0-D3(BJ)": 7.9, "r²SCAN-D4": 6.8, "LC-ωPBE-D3(BJ)": 9.3}, {"member": "catecholate, as C₆H₆O₂", "note": "[Hf(OH)₄(H₂O)₂] + C₆H₆O₂ ⇌ [Hf(C₆H₄O₂)(OH)₂(H₂O)₂] + 2 H₂O.", "ωB97M-V": 5.6, "PBE0-D3(BJ)": 6.1, "r²SCAN-D4": 5.8, "LC-ωPBE-D3(BJ)": 6.1, "CCSD(T)": 6.8}, {"member": "citrate, as C₆H₈O₇", "note": "[Hf(OH)₄(H₂O)₂] + C₆H₈O₇ ⇌ [Hf(C₆H₅O₇)(OH)(H₂O)₃] + 2 H₂O.", "ωB97M-V": 13.3, "PBE0-D3(BJ)": 13.6, "r²SCAN-D4": 13.1, "LC-ωPBE-D3(BJ)": 14.6}, {"member": "dipicolinate, as C₇H₅NO₄", "note": "[Hf(OH)₄(H₂O)₂] + C₇H₅NO₄ ⇌ [Hf(C₇H₃NO₄)(OH)₂(H₂O)₂] + 2 H₂O.", "ωB97M-V": 19.2, "PBE0-D3(BJ)": 18.8, "r²SCAN-D4": 18.4, "LC-ωPBE-D3(BJ)": 20.2}, {"member": "ethylene glycol, as C₂H₆O₂", "note": "[Hf(OH)₄(H₂O)₂] + C₂H₆O₂ ⇌ [Hf(C₂H₅O₂)(OH)₃(H₂O)] + 2 H₂O.", "ωB97M-V": 1.2, "PBE0-D3(BJ)": 1.4, "r²SCAN-D4": 1.1, "LC-ωPBE-D3(BJ)": 1.7, "CCSD(T)": 1.8}, {"member": "ethylenediaminetetraacetate, as C₁₀H₁₆N₂O₈", "note": "[Hf(OH)₄(H₂O)₂] + C₁₀H₁₆N₂O₈ ⇌ [Hf(C₁₀H₁₂N₂O₈)(H₂O)₂] + 4 H₂O.", "ωB97M-V": 36.5, "PBE0-D3(BJ)": 34.9, "r²SCAN-D4": 32.0, "LC-ωPBE-D3(BJ)": 38.1}, {"member": "fluoride, as HF", "note": "[Hf(OH)₄(H₂O)₂] + HF ⇌ [HfF(OH)₃(H₂O)₂] + H₂O.", "ωB97M-V": 12.3, "PBE0-D3(BJ)": 12.1, "r²SCAN-D4": 12.6, "LC-ωPBE-D3(BJ)": 12.7, "CCSD(T)": 12.1}, {"member": "formate, as CH₂O₂", "note": "[Hf(OH)₄(H₂O)₂] + CH₂O₂ ⇌ [Hf(CHO₂)(OH)₃(H₂O)₂] + H₂O.", "ωB97M-V": 6.2, "PBE0-D3(BJ)": 6.8, "r²SCAN-D4": 6.6, "LC-ωPBE-D3(BJ)": 6.5, "CCSD(T)": 5.8}, {"member": "glycinate, as C₂H₅NO₂", "note": "[Hf(OH)₄(H₂O)₂] + C₂H₅NO₂ ⇌ [Hf(C₂H₅NO₂)(OH)₄(H₂O)] + H₂O.", "ωB97M-V": 3.9, "PBE0-D3(BJ)": 4.2, "r²SCAN-D4": 3.8, "LC-ωPBE-D3(BJ)": 4.3, "CCSD(T)": 3.5}, {"member": "glycolate, as C₂H₄O₃", "note": "[Hf(OH)₄(H₂O)₂] + C₂H₄O₃ ⇌ [Hf(C₂H₂O₃)(OH)₂(H₂O)₃] + H₂O.", "ωB97M-V": 5.7, "PBE0-D3(BJ)": 5.0, "r²SCAN-D4": 5.7, "LC-ωPBE-D3(BJ)": 5.3, "CCSD(T)": 5.5}, {"member": "hexafluoroacetylacetonate, as C₅H₂F₆O₂", "note": "[Hf(OH)₄(H₂O)₂] + C₅H₂F₆O₂ ⇌ [Hf(C₅HF₆O₂)(OH)₃(H₂O)] + 2 H₂O.", "ωB97M-V": 10.6, "PBE0-D3(BJ)": 10.7, "r²SCAN-D4": 10.4, "LC-ωPBE-D3(BJ)": 10.8}, {"member": "hydroxylamine, as NH₂OH", "note": "[Hf(OH)₄(H₂O)₂] + NH₂OH ⇌ [Hf(NH₂O)(OH)₃(H₂O)₂] + H₂O.", "ωB97M-V": 2.4, "PBE0-D3(BJ)": 2.6, "r²SCAN-D4": 3.3, "LC-ωPBE-D3(BJ)": 2.6, "CCSD(T)": 3.1}, {"member": "iminodiacetate, as C₄H₇NO₄", "note": "[Hf(OH)₄(H₂O)₂] + C₄H₇NO₄ ⇌ [Hf(C₄H₅NO₄)(OH)₂(H₂O)₃] + H₂O.", "ωB97M-V": 11.9, "PBE0-D3(BJ)": 9.6, "r²SCAN-D4": 10.0, "LC-ωPBE-D3(BJ)": 10.9}, {"member": "maleate, as C₄H₄O₄", "note": "[Hf(OH)₄(H₂O)₂] + C₄H₄O₄ + H₂O ⇌ [Hf(C₄H₂O₄)(OH)₂(H₂O)₅].", "ωB97M-V": 3.9, "PBE0-D3(BJ)": 2.7, "r²SCAN-D4": 5.6, "LC-ωPBE-D3(BJ)": 2.0}, {"member": "malonate, as C₃H₄O₄", "note": "[Hf(OH)₄(H₂O)₂] + C₃H₄O₄ ⇌ [Hf(C₃H₂O₄)(OH)₂(H₂O)₃] + H₂O.", "ωB97M-V": 9.3, "PBE0-D3(BJ)": 8.8, "r²SCAN-D4": 9.3, "LC-ωPBE-D3(BJ)": 9.1, "CCSD(T)": 8.7}, {"member": "maltolate, as C₆H₆O₃", "note": "[Hf(OH)₄(H₂O)₂] + C₆H₆O₃ ⇌ [Hf(C₆H₅O₃)(OH)₃(H₂O)] + 2 H₂O.", "ωB97M-V": 8.9, "PBE0-D3(BJ)": 9.3, "r²SCAN-D4": 9.0, "LC-ωPBE-D3(BJ)": 9.1, "CCSD(T)": 9.1}, {"member": "nitrilotriacetate, as C₆H₉NO₆", "note": "[Hf(OH)₄(H₂O)₂] + C₆H₉NO₆ ⇌ [Hf(C₆H₆NO₆)(OH)(H₂O)₃] + 2 H₂O. Its record lists a doubt.", "ωB97M-V": 22.2, "PBE0-D3(BJ)": 20.4, "r²SCAN-D4": 19.9, "LC-ωPBE-D3(BJ)": 22.2}, {"member": "nitrite, as HNO₂", "note": "[Hf(OH)₄(H₂O)₂] + HNO₂ ⇌ [Hf(NO₂)(OH)₃(H₂O)₂] + H₂O.", "ωB97M-V": 5.0, "PBE0-D3(BJ)": 5.8, "r²SCAN-D4": 5.3, "LC-ωPBE-D3(BJ)": 5.4, "CCSD(T)": 4.1}, {"member": "oxalate, as C₂H₂O₄", "note": "[Hf(OH)₄(H₂O)₂] + C₂H₂O₄ ⇌ [Hf(C₂O₄)(OH)₂(H₂O)₃] + H₂O.", "ωB97M-V": 15.4, "PBE0-D3(BJ)": 14.5, "r²SCAN-D4": 14.9, "LC-ωPBE-D3(BJ)": 15.2, "CCSD(T)": 15.2}, {"member": "peroxide, as H₂O₂", "note": "[Hf(OH)₄(H₂O)₂] + H₂O₂ ⇌ [Hf(HO₂)(OH)₃(H₂O)₂] + H₂O.", "ωB97M-V": 0.3, "PBE0-D3(BJ)": -0.3, "r²SCAN-D4": 1.1, "LC-ωPBE-D3(BJ)": -0.6, "CCSD(T)": 1.0}, {"member": "phenolate, as C₆H₆O", "note": "[Hf(OH)₄(H₂O)₂] + C₆H₆O ⇌ [Hf(C₆H₅O)(OH)₃(H₂O)₂] + H₂O.", "ωB97M-V": 1.0, "PBE0-D3(BJ)": 1.5, "r²SCAN-D4": 1.1, "LC-ωPBE-D3(BJ)": 1.4, "CCSD(T)": 1.3}, {"member": "phosphate, as H₃PO₄", "note": "[Hf(OH)₄(H₂O)₂] + H₃PO₄ ⇌ [Hf(HPO₄)(OH)₂(H₂O)₃] + H₂O.", "ωB97M-V": 11.1, "PBE0-D3(BJ)": 10.4, "r²SCAN-D4": 10.7, "LC-ωPBE-D3(BJ)": 11.4, "CCSD(T)": 11.4}, {"member": "phthalate, as C₈H₆O₄", "note": "[Hf(OH)₄(H₂O)₂] + C₈H₆O₄ ⇌ [Hf(C₈H₄O₄)(OH)₂(H₂O)₃] + H₂O.", "ωB97M-V": 7.8, "PBE0-D3(BJ)": 7.0, "r²SCAN-D4": 7.7, "LC-ωPBE-D3(BJ)": 7.3}, {"member": "picolinate, as C₆H₅NO₂", "note": "[Hf(OH)₄(H₂O)₂] + C₆H₅NO₂ ⇌ [Hf(C₆H₄NO₂)(OH)₃(H₂O)₂] + H₂O.", "ωB97M-V": 6.4, "PBE0-D3(BJ)": 5.1, "r²SCAN-D4": 5.1, "LC-ωPBE-D3(BJ)": 5.6}, {"member": "salicylate, as C₇H₆O₃", "note": "[Hf(OH)₄(H₂O)₂] + C₇H₆O₃ ⇌ [Hf(C₇H₄O₃)(OH)₂(H₂O)₃] + H₂O.", "ωB97M-V": 4.9, "PBE0-D3(BJ)": 3.9, "r²SCAN-D4": 4.3, "LC-ωPBE-D3(BJ)": 4.7}, {"member": "silicate, as H₄SiO₄", "note": "[Hf(OH)₄(H₂O)₂] + H₄SiO₄ ⇌ [Hf(H₃SiO₄)(OH)₃(H₂O)₂] + H₂O.", "ωB97M-V": 4.2, "PBE0-D3(BJ)": 4.4, "r²SCAN-D4": 4.1, "LC-ωPBE-D3(BJ)": 4.4, "CCSD(T)": 4.1}, {"member": "succinate, as C₄H₆O₄", "note": "[Hf(OH)₄(H₂O)₂] + C₄H₆O₄ ⇌ [Hf(C₄H₄O₄)(OH)₂(H₂O)₂] + 2 H₂O.", "ωB97M-V": 7.6, "PBE0-D3(BJ)": 7.8, "r²SCAN-D4": 6.6, "LC-ωPBE-D3(BJ)": 8.5, "CCSD(T)": 7.9}, {"member": "triethanolamine, as C₆H₁₅NO₃", "note": "[Hf(OH)₄(H₂O)₂] + C₆H₁₅NO₃ ⇌ [Hf(C₆H₁₂NO₃)(OH)(H₂O)₂] + 3 H₂O.", "ωB97M-V": 9.2, "PBE0-D3(BJ)": 8.8, "r²SCAN-D4": 8.3, "LC-ωPBE-D3(BJ)": 10.0}, {"member": "urea, as CH₄N₂O", "note": "[Hf(OH)₄(H₂O)₂] + CH₄N₂O ⇌ [Hf(CH₄N₂O)(OH)₄(H₂O)] + H₂O.", "ωB97M-V": 1.9, "PBE0-D3(BJ)": 1.8, "r²SCAN-D4": 1.7, "LC-ωPBE-D3(BJ)": 1.9, "CCSD(T)": 1.5}, {"member": "β-alaninate, as C₃H₇NO₂", "note": "[Hf(OH)₄(H₂O)₂] + C₃H₇NO₂ ⇌ [Hf(C₃H₆NO₂)(OH)₃(H₂O)] + 2 H₂O.", "ωB97M-V": 5.5, "PBE0-D3(BJ)": 5.2, "r²SCAN-D4": 3.7, "LC-ωPBE-D3(BJ)": 6.1, "CCSD(T)": 5.9}], "agreement": {"margin": 0.5, "all methods": {"on_each_member's_sign": {"agree": 45, "disagree": 1}, "on_each_pair's_order": {"agree": 858, "disagree": 54, "too_close_to_tell": 123}}, "PBE0-D3(BJ) against ωB97M-V": {"on_each_member's_sign": {"agree": 45, "disagree": 0, "too_close_to_tell": 1}, "on_each_pair's_order": {"agree": 916, "disagree": 18, "too_close_to_tell": 101}, "mean_difference": -0.346, "mean_absolute_difference_as_percent_of_the_mean_size": 8.6, "mean_absolute_difference_in_changes_between_members_as_percent_of_their_mean_size": 14.8}, "r²SCAN-D4 against ωB97M-V": {"on_each_member's_sign": {"agree": 45, "disagree": 0, "too_close_to_tell": 1}, "on_each_pair's_order": {"agree": 897, "disagree": 22, "too_close_to_tell": 116}, "mean_difference": -0.474, "mean_absolute_difference_as_percent_of_the_mean_size": 9.7, "mean_absolute_difference_in_changes_between_members_as_percent_of_their_mean_size": 18.5}, "LC-ωPBE-D3(BJ) against ωB97M-V": {"on_each_member's_sign": {"agree": 45, "disagree": 0, "too_close_to_tell": 1}, "on_each_pair's_order": {"agree": 933, "disagree": 5, "too_close_to_tell": 97}, "mean_difference": 0.172, "mean_absolute_difference_as_percent_of_the_mean_size": 6.7, "mean_absolute_difference_in_changes_between_members_as_percent_of_their_mean_size": 12.0}, "CCSD(T) against ωB97M-V": {"on_each_member's_sign": {"agree": 25, "disagree": 0, "too_close_to_tell": 1}, "on_each_pair's_order": {"agree": 286, "disagree": 1, "too_close_to_tell": 38}, "mean_difference": 0.0538, "mean_absolute_difference_as_percent_of_the_mean_size": 6.9, "mean_absolute_difference_in_changes_between_members_as_percent_of_their_mean_size": 14.0}}}, {"quantity": "the product's shortest bond from the centre to that ligand, in Å", "methods_and_checks": ["B3LYP-D4 in C-PCM water, with no outer waters. Each species' form was chosen by ωB97M-V, allowing for outer waters, and so needn't be its lowest without them, or in another method."], "members": [{"member": "1-hydroxyethane-1,1-diphosphonate, as C₂H₈O₇P₂", "note": "In [Hf(C₂H₅O₇P₂)(OH)(H₂O)₃].", "B3LYP-D4": 2.16}, {"member": "8-hydroxyquinolinate, as C₉H₇NO", "note": "In [Hf(C₉H₆NO)(OH)₃(H₂O)].", "B3LYP-D4": 2.111}, {"member": "L-alaninate, as C₃H₇NO₂", "note": "In [Hf(C₃H₆NO₂)(OH)₃(H₂O)].", "B3LYP-D4": 2.151}, {"member": "L-aspartate, as C₄H₇NO₄", "note": "In [Hf(C₄H₆NO₄)(OH)₃(H₂O)₂].", "B3LYP-D4": 2.172}, {"member": "L-glutamate, as C₅H₉NO₄", "note": "In [Hf(C₅H₇NO₄)(OH)₂(H₂O)₂].", "B3LYP-D4": 2.119}, {"member": "L-histidinate, as C₆H₉N₃O₂", "note": "In [Hf(C₆H₈N₃O₂)(OH)₃(H₂O)].", "B3LYP-D4": 2.223}, {"member": "L-lactate, as C₃H₆O₃", "note": "In [Hf(C₃H₄O₃)(OH)₂(H₂O)₃].", "B3LYP-D4": 2.072}, {"member": "L-malate, as C₄H₆O₅", "note": "In [Hf(C₄H₃O₅)(OH)(H₂O)₃].", "B3LYP-D4": 2.04}, {"member": "L-prolinate, as C₅H₉NO₂", "note": "In [Hf(C₅H₉NO₂)(OH)₄(H₂O)].", "B3LYP-D4": 2.277}, {"member": "L-serinate, as C₃H₇NO₃", "note": "In [Hf(C₃H₆NO₃)(OH)₃(H₂O)].", "B3LYP-D4": 2.047}, {"member": "L-tartrate, as C₄H₆O₆", "note": "In [Hf(C₄H₃O₆)(OH)(H₂O)₃].", "B3LYP-D4": 2.045}, {"member": "acetate, as C₂H₄O₂", "note": "In [Hf(C₂H₃O₂)(OH)₃(H₂O)₂].", "B3LYP-D4": 2.156}, {"member": "acetohydroxamate, as C₂H₅NO₂", "note": "In [Hf(C₂H₄NO₂)(OH)₃(H₂O)₂].", "B3LYP-D4": 2.208}, {"member": "acetylacetonate, as C₅H₈O₂", "note": "In [Hf(C₅H₇O₂)(OH)₃(H₂O)].", "B3LYP-D4": 2.17}, {"member": "ammonia, as NH₃", "note": "In [Hf(NH₃)(OH)₄(H₂O)].", "B3LYP-D4": 2.413}, {"member": "benzoate, as C₇H₆O₂", "note": "In [Hf(C₇H₅O₂)(OH)₃(H₂O)₂].", "B3LYP-D4": 2.325}, {"member": "bicinate, as C₆H₁₃NO₄", "note": "In [Hf(C₆H₁₀NO₄)(OH)(H₂O)₂].", "B3LYP-D4": 2.017}, {"member": "catecholate, as C₆H₆O₂", "note": "In [Hf(C₆H₄O₂)(OH)₂(H₂O)₂].", "B3LYP-D4": 2.082}, {"member": "citrate, as C₆H₈O₇", "note": "In [Hf(C₆H₅O₇)(OH)(H₂O)₃].", "B3LYP-D4": 2.078}, {"member": "dipicolinate, as C₇H₅NO₄", "note": "In [Hf(C₇H₃NO₄)(OH)₂(H₂O)₂].", "B3LYP-D4": 2.191}, {"member": "ethylene glycol, as C₂H₆O₂", "note": "In [Hf(C₂H₅O₂)(OH)₃(H₂O)].", "B3LYP-D4": 2.048}, {"member": "ethylenediaminetetraacetate, as C₁₀H₁₆N₂O₈", "note": "In [Hf(C₁₀H₁₂N₂O₈)(H₂O)₂].", "B3LYP-D4": 2.116}, {"member": "fluoride, as HF", "note": "In [HfF(OH)₃(H₂O)₂].", "B3LYP-D4": 2.019}, {"member": "formate, as CH₂O₂", "note": "In [Hf(CHO₂)(OH)₃(H₂O)₂].", "B3LYP-D4": 2.182}, {"member": "glycinate, as C₂H₅NO₂", "note": "In [Hf(C₂H₅NO₂)(OH)₄(H₂O)].", "B3LYP-D4": 2.19}, {"member": "glycolate, as C₂H₄O₃", "note": "In [Hf(C₂H₂O₃)(OH)₂(H₂O)₃].", "B3LYP-D4": 2.073}, {"member": "hexafluoroacetylacetonate, as C₅H₂F₆O₂", "note": "In [Hf(C₅HF₆O₂)(OH)₃(H₂O)].", "B3LYP-D4": 2.218}, {"member": "hydroxylamine, as NH₂OH", "note": "In [Hf(NH₂O)(OH)₃(H₂O)₂].", "B3LYP-D4": 2.085}, {"member": "iminodiacetate, as C₄H₇NO₄", "note": "In [Hf(C₄H₅NO₄)(OH)₂(H₂O)₃].", "B3LYP-D4": 2.177}, {"member": "maleate, as C₄H₄O₄", "note": "In [Hf(C₄H₂O₄)(OH)₂(H₂O)₅].", "B3LYP-D4": 2.15}, {"member": "malonate, as C₃H₄O₄", "note": "In [Hf(C₃H₂O₄)(OH)₂(H₂O)₃].", "B3LYP-D4": 2.145}, {"member": "maltolate, as C₆H₆O₃", "note": "In [Hf(C₆H₅O₃)(OH)₃(H₂O)].", "B3LYP-D4": 2.141}, {"member": "nitrilotriacetate, as C₆H₉NO₆", "note": "In [Hf(C₆H₆NO₆)(OH)(H₂O)₃].", "B3LYP-D4": 2.139}, {"member": "nitrite, as HNO₂", "note": "In [Hf(NO₂)(OH)₃(H₂O)₂].", "B3LYP-D4": 2.28}, {"member": "oxalate, as C₂H₂O₄", "note": "In [Hf(C₂O₄)(OH)₂(H₂O)₃].", "B3LYP-D4": 2.186}, {"member": "peroxide, as H₂O₂", "note": "In [Hf(HO₂)(OH)₃(H₂O)₂].", "B3LYP-D4": 2.1}, {"member": "phenolate, as C₆H₆O", "note": "In [Hf(C₆H₅O)(OH)₃(H₂O)₂].", "B3LYP-D4": 2.051}, {"member": "phosphate, as H₃PO₄", "note": "In [Hf(HPO₄)(OH)₂(H₂O)₃].", "B3LYP-D4": 2.191}, {"member": "phthalate, as C₈H₆O₄", "note": "In [Hf(C₈H₄O₄)(OH)₂(H₂O)₃].", "B3LYP-D4": 2.135}, {"member": "picolinate, as C₆H₅NO₂", "note": "In [Hf(C₆H₄NO₂)(OH)₃(H₂O)₂].", "B3LYP-D4": 2.205}, {"member": "salicylate, as C₇H₆O₃", "note": "In [Hf(C₇H₄O₃)(OH)₂(H₂O)₃].", "B3LYP-D4": 2.085}, {"member": "silicate, as H₄SiO₄", "note": "In [Hf(H₃SiO₄)(OH)₃(H₂O)₂].", "B3LYP-D4": 2.08}, {"member": "succinate, as C₄H₆O₄", "note": "In [Hf(C₄H₄O₄)(OH)₂(H₂O)₂].", "B3LYP-D4": 2.087}, {"member": "triethanolamine, as C₆H₁₅NO₃", "note": "In [Hf(C₆H₁₂NO₃)(OH)(H₂O)₂].", "B3LYP-D4": 2.039}, {"member": "urea, as CH₄N₂O", "note": "In [Hf(CH₄N₂O)(OH)₄(H₂O)].", "B3LYP-D4": 2.269}, {"member": "β-alaninate, as C₃H₇NO₂", "note": "In [Hf(C₃H₆NO₂)(OH)₃(H₂O)].", "B3LYP-D4": 2.126}]}]}